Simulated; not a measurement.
{"formula": "La2Ni4As3P", "space_group": "P-4m2", "property": "band gap", "method": {"name": "HSE06, without phonons or spin–orbit coupling", "program": "dft", "known_error": "In our tests HSE06 closed several narrow gaps, of up to 0.3 eV, and an optical one of 0.75 eV. A zero can also be false where the real crystal has a lower symmetry."}, "values": {"band_gap_eV": 0.0}, "structure": {"cell": {"a": 4.214, "c": 9.377}, "sites": [["La", "2g", 0, 0.5, 0.2516], ["Ni", "1a", 0, 0, 0], ["Ni", "1b", 0.5, 0.5, 0], ["Ni", "2g", 0, 0.5, 0.6078], ["As", "1c", 0.5, 0.5, 0.5], ["As", "2g", 0, 0.5, 0.8708], ["P", "1d", 0, 0, 0.5]], "relaxed_in": "r²SCAN", "starting_structure": "a calculated one from the Alexandria database"}, "ground_state": {"method": "r²SCAN", "program": "dft", "energy_above_hull_meV_per_atom": 31, "band_gap_eV": 0.0, "magnetic_order": "none"}, "run_times": {"this_property": ["HSE06 single point with band energies (10 atoms, 147 k-points, bands at 9 k-points): 47 s on 16 vCPUs (AMD EPYC)."]}}